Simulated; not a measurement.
{"formula": "LiBaCeTe3", "space_group": "Cmcm", "property": "magnetic ordering temperature, exchange couplings and magnons", "method": {"name": "r²SCAN+rVV10 fit to collinear orders' energies, with a classical Monte Carlo", "program": "The DFT code and UppASD 6.0.2", "known_error": "Our tests had too few crystals with such spins to give its error."}, "notes": ["The couplings are from the energies of collinear orders, with the relaxed crystal held. 12 runs were made, in cells of up to 24 atoms. The k-meshes have 24 to 81 points.", "The Curie–Weiss temperature is much rougher than an ordering temperature, and can have the wrong sign where couplings compete.", "With the same couplings, quantum spins S would have mean-field and Curie–Weiss temperatures (S + 1)/S times as large as these classical ones.", "The remaining notes are on the crystal's structure and ground state.", "r²SCAN leaves the 4f electron of trivalent Ce at the Fermi level, which can make an insulator a metal. A partly filled 4f shell has several states in r²SCAN, and a calculation can end in one that is up to 0.1 eV per atom above the lowest.", "Beside the open 4f shell of trivalent Ce, Eu or Yb, the gap in r²SCAN+rVV10 usually opens at the 4f levels, and was 4 to 8 times too narrow in our tests on five oxides.", "r²SCAN+rVV10 can choose the wrong magnetic order, or give one to a crystal that really has none."], "caution": "Some of these results are doubtful; see the notes after them.", "structure": {"cell": {"a": 4.629, "b": 14.901, "c": 11.8}, "sites": [["Li", "4c", 0, 0.4724, 0.25], ["Ba", "4c", 0, 0.75, 0.25], ["Ce", "4a", 0, 0, 0], ["Te", "4c", 0, 0.0757, 0.25], ["Te", "8f", 0, 0.3604, 0.0641]], "relaxed_in": "r²SCAN+rVV10", "starting_structure": "a calculated one from the Open Quantum Materials Database"}, "values": {"neel_temperature_K": null}, "ground_state": {"method": "r²SCAN+rVV10", "program": "dft", "energy_above_hull_meV_per_atom": 0, "magnetic_order": "antiferromagnetic"}, "notes_on_the_results": {"notes": ["Because of the f moments of Ce, none of the figures below is given as a value.", "They are fitted to E = −Σ J e·e over pairs of unit vectors, so a positive J favours parallel spins. There are 4 couplings, out to 7.8 Å, which take in those of longer bonds. Of the couplings, 1 is too small to tell from none, and taken as none. The model lacks a coupling between spins two steps apart along a row of neighbours, at 9.3 Å, which no order in a merely doubled cell can show. The fit misses the energies by 0.03 meV per spin, where those energies span 1.4 meV per spin. So large a misfit could hide weak couplings that matter, so the results are rough. The spins are Ce 1.0 μB, by the orders' net moments. Spin–orbit coupling is left out, and the functional describes the f moments of Ce badly, so what follows may be far from the truth.", "The chief couplings in meV, each with the first atom's number of such neighbours and how their spins lie: Ce–Ce −0.35 (2 at 4.63 Å, opposed), −0.32 (2 at 5.90 Å, opposed), −0.03 (4 at 7.80 Å, half opposed).", "All of one atom's couplings add up to: Ce +1.35 meV. In such a sum each counts as positive where it favours this order. In the model, parallel spins lie 1.4 meV per spin above this order, with the structure held.", "In the model this order is stable against every small turn, so no spiral, canting or other order lies lower. But the coupling that the model lacks, two steps along a row, can turn such an order into a spiral, and usually lowers the ordering temperature. So a spiral isn't ruled out for the crystal.", "In a classical Monte Carlo (UppASD) it orders at 2.4 K, against 5.2 K in mean field. In one direction the order has next to no stiffness, so the Monte Carlo's figure depends much on the shape of the sample that was simulated, and isn't given as a value. The Curie–Weiss temperature is −5.7 K for these classical spins.", "Magnons, by UppASD's linear spin-wave theory without anisotropy: their band is 2.8 meV wide, and long waves travel at 1.7 km/s in the fastest direction. The long waves' speed in the slowest direction couldn't be settled."]}, "run_times": {"this_property": ["r²SCAN+rVV10 single point, 12 runs (spin-polarised): from 96 s (12 atoms, 81 k-points) to 4.4 min (24 atoms, 32 k-points) on 16 vCPUs, summing to 36 min.", "UppASD, classical Heisenberg Monte Carlo temperature scan with the model's ground state and spin waves (4 spins and 16 couplings per cell, supercells of some thousands of spins): 13 s on 16 vCPUs (Intel Xeon).", "Together these used 9.6 vCPU-hours."]}}